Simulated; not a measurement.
{"formula": "SrAl2(PO4)2F2", "space_group": "P2_12_12_1", "property": "band gap", "method": {"name": "HSE06, without phonons or spin–orbit coupling, but for the values that name the coupling", "program": "dft"}, "notes": ["Coordinates of k are in the reciprocal axes of the conventional cell."], "values": {"band_gap_eV": 7.49, "gap_type": "indirect, but nearly direct", "valence_top_at": "zone-boundary point k = (0, 0.5, 0)", "conduction_bottom_at": "Γ", "least_direct_gap_eV": 7.52, "least_direct_gap_at": "Γ", "band_gap_with_spin_orbit_eV": 7.49}, "structure": {"cell": {"a": 4.668, "b": 12.029, "c": 12.206}, "sites": [["Sr", "4a", 0.2473, 0.0042, 0.2633], ["Al", "4a", 0.0054, 0.1439, 0.5021], ["Al", "4a", 0.2475, 0.2499, 0.1067], ["P", "4a", 0.0278, 0.5345, 0.4993], ["P", "4a", 0.2459, 0.2599, 0.7165], ["O", "4a", 0.0118, 0.8058, 0.7188], ["O", "4a", 0.0324, 0.7936, 0.2933], ["O", "4a", 0.092, 0.1055, 0.0948], ["O", "4a", 0.0983, 0.6045, 0.6026], ["O", "4a", 0.1305, 0.6424, 0.1494], ["O", "4a", 0.1506, 0.1618, 0.644], ["O", "4a", 0.2003, 0.9518, 0.9593], ["O", "4a", 0.214, 0.5262, 0.9528], ["F", "4a", 0.0165, 0.2919, 0.9937], ["F", "4a", 0.2145, 0.2632, 0.4614]], "relaxed_in": "r²SCAN", "starting_structure": "a measured one from the Crystallography Open Database"}, "ground_state": {"method": "r²SCAN", "program": "dft", "energy_above_hull_meV_per_atom": 0, "band_gap_eV": 6.32, "magnetic_order": "none"}, "notes_on_the_results": {"notes": ["At their nearest, the two edges' k-points lie 0.26 Å⁻¹ apart.", "Spin–orbit coupling doesn't change the gap in r²SCAN on this structure, and so is taken not to change HSE06's."], "on_the_method": {"known_error": "In our tests on 19 crystals other than halides to which it gave over 6 eV, HSE06 missed the measured gap, mostly an edge of absorption, by 0.65 eV on average, and was usually too narrow."}}, "run_times": {"this_property": ["HSE06 single point with band energies (60 atoms, 8 k-points, bands at 4 k-points): 55 s on 32 vCPUs (AMD EPYC).", "r²SCAN+SOC single point with band energies (60 atoms, 12 k-points, with a search for the band edges over many further k-points): 9.3 min on 16 vCPUs (AMD EPYC).", "Together these used 3.0 vCPU-hours.", "Of these, the runs added for a study of the band edges with spin–orbit coupling (methods run: r²SCAN+SOC) used 2.5 vCPU-hours.", "A calculation may also rest on runs that weren't added for it."]}}